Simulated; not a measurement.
{"title": "Further dissociation, on bare TiN(100): first AlMe₃ monomer dissociates at its bond to Me; and in this step the fragment gives Me to the face", "sort": "further dissociation", "process": "Steps of this sort occur in chemical vapour and atomic layer deposition. These molecules and this surface are one of many combinations that were calculated for comparison, and need not be a working process.", "equation": "AlMe₂* → AlMe* + Me*", "notation": "A star marks what is bound to the surface. Me is methyl.", "surface": "bare TiN(100), carrying the product of AlMe₃ → AlMe₂* + Me*. Its Al atom is bonded to one N of the face's own", "molecules": ["AlMe₃, trimethylaluminium (TMA)"], "series": [{"series": "on several surfaces: first AlMe₃ monomer dissociates at its bond to Me; and in this step the fragment gives Me to the face", "what_changes": "the surface", "here": "bare TiN(100)"}, {"series": "on bare TiN(100): first MMe₃ dissociates at its bond to Me; and in this step the fragment gives Me to the face", "what_changes": "the central atom M", "here": "Al"}, {"series": "on bare TiN(100): AlMe₃ monomer loses one Me after another, the first as it arrives from the gas", "what_changes": "the number of ligands already lost", "here": 1}], "method": {"slab": "The slab was cut from the bulk crystal, with 4 atomic layers. The lowest 2 are held at the bulk's places. The cell has r²SCAN+rVV10's own lattice constants. For this record DFT relaxed all but the 52 held atoms of the slab's 117 (AlTi₅₂C₃H₉N₅₂), in a periodic cell of 10.77 by 10.77 Å at 90° (1.16 nm²) that is 22.5 Å high.", "dft": "Plane-wave PAW DFT in our DFT code, with a cutoff of 510 eV (around which the plane waves fade out), a 3×3 mesh of k-points centred on Γ, Gaussian smearing of 0.2 eV and a dipole correction. Structures were converged on r²SCAN+rVV10's own forces, to 0.03 eV/Å unless a doubt says otherwise, by our optimiser, in which a learned potential only chooses the next point. Each energy is then a single point with a search for lower electronic states, magnetic ones included. The values in rev-vdW-DF2 and RPBE are such single points on r²SCAN+rVV10's structures, and not those methods' own minima or saddles. RPBE has no dispersion term, so can put a state that dispersion binds, as it does a large adsorbed molecule, far too high.", "search": "Paths were searched with the potential PET-MAD (PET-MAD-S 1.6, learned from r²SCAN without spin), with D3(BJ) added. From 6 choices of reacting atoms it relaxed 224 poses with the bonds half made, tried to climb from 36 of them to saddles, and drove the bonds from 20 other starts, and found 12 paths, repeats included. A second learned potential made 150 further searches for saddles. The path that is given began as the second potential's proposal. 7 of the lowest paths were then tried in DFT. The record gives one that runs downhill from the gas if there is one, and otherwise the lowest, preferring those without side reactions. Each saddle has a negative curvature in DFT, and was followed down on both sides. A lower path, or another reaction altogether, may exist.", "zero_point_terms": "They are harmonic, from the vibrations of 15 atoms at and around the reacting bonds, with all the others held. Each is for r²SCAN+rVV10's own states, and needn't suit a method whose value is between others.", "warnings": "The optimiser's points go through the program's interface for dynamics, which can warn of a trajectory's energy whenever the search jumps to an unrelated structure. A real change of electronic state at a given structure shows against its single point, and is then listed as a doubt."}, "known_errors": ["This sort of step hasn't been checked against measurements. Where 17 of our saddles' energies from the gas were set against experiments, mostly for small molecules on silicon and metals, r²SCAN+rVV10 was off by 0.38 eV on average (70% of their mean size), and too low in 16. On the same structures the error was 0.30 eV (55%) in rev-vdW-DF2, 0.28 eV (51%) in RPBE.", "In 97 random steps of this kind, searched with one potential, a second search with twice the tries found a path more than 0.1 eV lower, or one with no barrier, in 16, where barriers averaged 0.9 eV. Three slower ones hadn't ended, and neither search can find a mechanism that wasn't among its routes.", "On our structures, mostly of non-metals, VASP's single points repeated 133 of r²SCAN+rVV10's barriers to 0.008 eV on average (1% of their mean size), and 159 reaction energies to 0.012 eV (1%). A finer k-mesh moved such values by under 0.01 eV on average (under 1%), and by 0.17 eV at most.", "Reactions weren't tested so.", "Energies are electronic ones, extrapolated to no smearing, with no zero-point, thermal or entropy terms and no spin–orbit coupling. They hold for this slab and coverage, and the slab's size wasn't varied for this case."], "doubts": ["Some of these results are doubtful; see the notes after them."], "reacting_bonds": {"site_and_mechanism": "towards a Ti atom bonded to five N", "bonds_to_break": ["Al105–C106"], "pairs_that_the_search_drew_together": ["C106–Ti90"]}, "outcome": "One saddle was found on the path.", "values": [{"quantity": "barrier", "definition": "The energy of the saddle less that of the surface before the step.", "eV": {"r²SCAN+rVV10": 1.33, "rev-vdW-DF2": 1.26, "RPBE": 1.34}, "agreement": "The slab's 2 methods with dispersion span 0.07 eV, or 5% of r²SCAN+rVV10's value.", "zero_point_term_to_add_eV": {"r²SCAN+rVV10": -0.05}}, {"quantity": "reverse barrier", "definition": "The energy of the saddle less that of the path's end.", "eV": {"r²SCAN+rVV10": 0.46, "rev-vdW-DF2": 0.35, "RPBE": 0.35}, "agreement": "The slab's 2 methods with dispersion span 0.11 eV, or 24% of r²SCAN+rVV10's value.", "zero_point_term_to_add_eV": {"r²SCAN+rVV10": -0.01}}, {"quantity": "reaction energy", "definition": "The energy of the path's end less that of the surface before the step. It's negative where the step releases energy. The product is the minimum in which this path ends, and may not be the lowest.", "eV": {"r²SCAN+rVV10": 0.88, "rev-vdW-DF2": 0.91, "RPBE": 0.99}, "agreement": "The slab's 2 methods with dispersion agree on the sign, and span 0.03 eV, or 3% of r²SCAN+rVV10's value. RPBE, without dispersion, has the same sign as r²SCAN+rVV10.", "zero_point_term_to_add_eV": {"r²SCAN+rVV10": -0.04}}], "rate_constants": {"about": "log₁₀ of rates in s⁻¹ over one saddle at one site, by harmonic transition-state theory. Each takes its method's energies, and r²SCAN+rVV10's quantum vibrations of the atoms that the zero-point terms cover, with those under 50 cm⁻¹ raised to that. The spread is that of the methods with dispersion. It isn't the whole error, since tunnelling, other paths, anharmonic motion and the other atoms' entropy are left out. None is given where a barrier is too low for the theory, or from a molecule that the method binds by under 3kT. They haven't been checked against measurements, and aren't rates of growth or etching.", "tables": [{"of": "From the surface before the step over the saddle.", "rates": [{"celsius": 100, "log10_per_second": {"r²SCAN+rVV10": -4.9, "rev-vdW-DF2": -3.9, "RPBE": -5.0}, "spread_in_decades": 1.0}, {"celsius": 200, "log10_per_second": {"r²SCAN+rVV10": -1.2, "rev-vdW-DF2": -0.4, "RPBE": -1.2}, "spread_in_decades": 0.8}, {"celsius": 300, "log10_per_second": {"r²SCAN+rVV10": 1.3, "rev-vdW-DF2": 1.9, "RPBE": 1.2}, "spread_in_decades": 0.6}, {"celsius": 400, "log10_per_second": {"r²SCAN+rVV10": 3.0, "rev-vdW-DF2": 3.5, "RPBE": 3.0}, "spread_in_decades": 0.5}]}, {"of": "Backwards from the path's end over the saddle.", "rates": [{"celsius": 100, "log10_per_second": {"r²SCAN+rVV10": 6.3, "rev-vdW-DF2": 7.7, "RPBE": 7.8}, "spread_in_decades": 1.4}, {"celsius": 200, "log10_per_second": {"r²SCAN+rVV10": 7.6, "rev-vdW-DF2": 8.7, "RPBE": 8.8}, "spread_in_decades": 1.1}, {"celsius": 300, "log10_per_second": {"r²SCAN+rVV10": 8.4, "rev-vdW-DF2": 9.3, "RPBE": 9.4}, "spread_in_decades": 0.9}, {"celsius": 400, "log10_per_second": {"r²SCAN+rVV10": 9.0, "rev-vdW-DF2": 9.8, "RPBE": 9.9}, "spread_in_decades": 0.8}]}]}, "notes": ["A separate search over sites and conformers found no product of this equation alone that lies more than 0.05 eV below this path's.", "The first search's path had its top at +1.33 eV from the surface before the step in r²SCAN+rVV10, and a saddle at which none of the step's bonds was clearly changing. So the search was repeated from another seed. That gave a path whose saddles and end reach +1.35 eV, and whose last energy, with any further reactions, is +0.88 eV. It was less sound or not clearly better, so this record gives the first. The first's last energy is +0.88 eV.", "rev-vdW-DF2's values are less sure, since the program warned of the surface before the step, the saddle and the path's end (density in vacuum).", "RPBE's values are less sure, since the program warned of the surface before the step, the saddle and the path's end (density in vacuum)."], "states": {"about": "All of these are r²SCAN+rVV10's, unless a key names another method. An atom's number is its place in the cell, and a bonded neighbour is any atom within about 1.3 times the sum of the covalent radii, which at a saddle can be a mere contact. Energies count from the surface before the step, with any arriving gas far away. An imaginary wavenumber is from DFT's curvature along a direction that the optimiser's model gave, so its size is a lower limit. Atoms' moments are Hirshfeld's. A d band's centre is taken from 10 eV below the Fermi level to 5 eV above. The dipole is the whole cell's, and is positive where its positive end is on top.", "in_order": [{"state": "the surface before the step", "is": "a minimum", "energy_eV": 0.0, "lengths_Å": {"Al105–C106": 1.99, "C106–Ti90": 4.11}, "bonded_neighbours_Å": {"Ti90": "N99 2.03, N77 2.04, N100 2.12, N98 2.14, N103 2.23", "Al105": "N103 1.90, C114 1.98, C106 1.99", "C106": "H107 1.09, H108 1.10, H109 1.10, Al105 1.99"}, "bader_charges_e": {"Ti90": 1.68, "Al105": 2.01, "C106": -0.75}, "moments_muB": {"cell": 0.56, "Ti90": 0.22, "Al105": 0.22, "C106": 0.02}, "work_function_eV": 3.31, "d_band_centres_from_the_fermi_level_eV": {"Ti90": 0.7}, "dipole_e_Å": -0.5}, {"state": "the path's start", "is": "a minimum", "energy_eV": 0.0, "lengths_Å": {"Al105–C106": 1.99, "C106–Ti90": 2.88}}, {"state": "the saddle", "is": "a saddle", "energy_eV": 1.33, "lengths_Å": {"Al105–C106": 3.65, "C106–Ti90": 2.16}, "imaginary_wavenumber_per_cm": 109, "bonded_neighbours_Å": {"Ti90": "N99 2.11, N98 2.11, N103 2.14, N100 2.15, N77 2.28, C106 2.16", "Al105": "C114 1.99, N104 2.33, N103 2.37", "C106": "H109 1.10, H107 1.10, H108 1.10, Ti90 2.16"}, "bader_charges_e": {"Ti90": 1.96, "Al105": 1.17, "C106": -0.41}, "work_function_eV": 3.61, "dipole_e_Å": -0.7, "other_bonds_since_the_reactants": "N104–Al105 formed, and N103–Al105 parted"}, {"state": "the path's end", "is": "a minimum", "energy_eV": 0.88, "lengths_Å": {"Al105–C106": 4.94, "C106–Ti90": 2.15}, "bonded_neighbours_Å": {"Ti90": "N98 2.11, N99 2.12, N103 2.12, N100 2.14, N77 2.28, C106 2.15", "Al105": "N104 1.93, C114 2.03", "C106": "H109 1.10, H107 1.10, H108 1.10, Ti90 2.15"}, "bader_charges_e": {"Ti90": 1.96, "Al105": 1.03, "C106": -0.42}, "work_function_eV": 3.84, "dipole_e_Å": -0.85, "other_bonds_since_the_reactants": "Ti91–C114 and N104–Al105 formed, and N103–Al105 parted"}]}, "structures": {"about": "Positions in Å of the reacting groups and the atoms that hold them, with the vacuum along +z. The slab is periodic in its plane, so two bonded atoms may be printed a cell apart. The minima and saddles are r²SCAN+rVV10's.", "the path's start": "N77 5.79 3.31 10.25; Ti90 5.73 3.32 12.27; N98 6.20 1.23 12.37; N99 3.73 2.90 12.37; N100 5.38 5.39 12.37; N103 7.87 3.75 12.43; N104 9.53 6.22 12.37; Al105 7.92 3.42 14.30; C106 6.11 3.57 15.11; H107 5.90 4.59 15.42; H108 6.12 2.95 16.02; H109 5.21 3.21 14.58; C114 9.47 4.32 15.14", "the saddle": "N77 5.80 3.32 10.25; Ti90 5.80 3.30 12.54; N98 6.22 1.24 12.36; N99 3.73 2.89 12.34; N100 5.35 5.40 12.35; N103 7.88 3.76 12.46; N104 9.50 6.20 12.46; Al105 8.88 4.89 14.29; C106 5.69 3.17 14.69; H107 5.19 4.04 15.12; H108 6.68 3.08 15.15; H109 5.12 2.29 14.98; C114 7.41 6.06 14.94", "the path's end": "N77 5.79 3.31 10.24; Ti90 5.80 3.29 12.53; N98 6.22 1.23 12.35; N99 3.73 2.89 12.33; N100 5.37 5.39 12.37; N103 7.87 3.71 12.37; N104 9.49 6.22 12.32; Al105 9.65 6.15 14.24; C106 5.72 3.18 14.67; H107 5.20 4.05 15.11; H108 6.73 3.14 15.10; H109 5.18 2.29 15.00; C114 7.74 6.08 14.93"}, "notes_on_the_results": {"doubts": ["At the saddle none of the step's own bonds is clearly forming or breaking: each is either well beyond a bond's length or little changed by the unstable mode, in which Al105 moves most. So it's either a very loose saddle or that of another motion on the way, such as a group's turning. Values that rest on it are this path's, and a better path may lie lower.", "The program warned of the electronic state or energy of the surface before the step (density in vacuum).", "The program warned of the electronic state or energy of the path's start (density in vacuum).", "The program warned of the electronic state or energy of the saddle (density in vacuum).", "The program warned of the electronic state or energy of the path's end (density in vacuum)."]}, "run_times": ["search for the lowest product with the learned potential PET-MAD and D3(BJ), 2 runs (117 atoms): 351 to 469 s each on 16 vCPUs (AMD EPYC).", "first guesses at the step's saddles with the learned potential PET-MAD and D3(BJ), 3 runs (117 atoms): 283 to 617 s each on 16 vCPUs (AMD EPYC, Intel Xeon).", "relaxations with a learned potential, and not DFT, 2 runs (117 atoms): 22 to 45 s each on one shared H100.", "checks of the proposed structures with the learned potential PET-MAD and D3(BJ), 4 runs (117 atoms): 19 to 208 s each on 8 vCPUs (AMD EPYC, Intel Xeon).", "r²SCAN+rVV10 relaxation in our DFT code, with the learned potential PET-MAD choosing the steps, 2 runs (104 to 117 atoms): 167 to 182 s each on 16 vCPUs (AMD EPYC).", "r²SCAN+rVV10 single point in our DFT code, with a search for lower electronic states, 2 runs (104 to 117 atoms): 756 to 2,499 s each on 16 vCPUs (AMD EPYC).", "r²SCAN+rVV10 relaxation of a molecule in our DFT code, with the learned potential PET-MAD choosing the steps (13 atoms): 20 s on 8 vCPUs (AMD EPYC).", "r²SCAN+rVV10 single point of a molecule in our DFT code, with a search for lower electronic states (13 atoms): 33 s on 8 vCPUs (AMD EPYC).", "search for the step's paths with the learned potential PET-MAD and D3(BJ), 2 runs (117 atoms): 4,923 to 8,386 s each on 16 vCPUs (AMD EPYC, Intel Xeon).", "searches for saddles and their ends with a learned potential, and not DFT, 6 runs (117 atoms): 26 to 401 s each on one shared H100.", "turning groups about their bonds, with no energies, 2 runs: 2 to 3 s each on 4 vCPUs (AMD EPYC).", "r²SCAN+rVV10 relaxation in our DFT code, with the learned potential PET-MAD choosing the steps, 4 runs (117 atoms): 446 to 1,811 s each on 32 vCPUs (AMD EPYC).", "r²SCAN+rVV10 single point in our DFT code, with a search for lower electronic states, 10 runs (117 atoms): 239 to 1,132 s each on 32 vCPUs (AMD EPYC, Intel Xeon).", "r²SCAN+rVV10 search for saddles and their ends in our DFT code, with the learned potential PET-MAD choosing the steps, 2 runs (117 atoms): 4,962 to 6,726 s each on 32 vCPUs (AMD EPYC).", "rev-vdW-DF2 single point in our DFT code, with a search for lower electronic states (117 atoms): 329 s on 32 vCPUs (Intel Xeon).", "RPBE single point in our DFT code, with a search for lower electronic states (117 atoms): 339 s on 32 vCPUs (AMD EPYC).", "rev-vdW-DF2 single points on 2 structures in our DFT code, with a search for lower electronic states, 2 runs (117 atoms): 1,068 to 1,072 s each on 16 vCPUs (AMD EPYC, AMD EPYC 9755).", "RPBE single points on 2 structures in our DFT code, with a search for lower electronic states, 2 runs (117 atoms): 842 to 1,054 s each on 16 vCPUs (AMD EPYC, AMD EPYC 9755).", "r²SCAN+rVV10 force constants by finite differences in our DFT code, 4 runs (117 atoms): 2,392 to 4,386 s each on 16 vCPUs (AMD EPYC, Intel Xeon).", "r²SCAN+rVV10 force constants by finite differences in our DFT code, 2 runs (117 atoms): 3,779 to 4,449 s each on 32 vCPUs (AMD EPYC, Intel Xeon)."]}